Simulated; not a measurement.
{"formula": "BaSr2Al6", "space_group": "P6/mmm", "property": "Bader charges", "method": {"name": "r²SCAN, with Bader's analysis of the density", "program": "our DFT code", "known_error": "In our tests on over 100 crystals, our DFT code's and VASP's mean charges of an element differed by 0.01 e in the median, and by about 0.3 e at most, in perchlorates, where our DFT code's match a calculation with all the electrons."}, "notes": ["A Bader charge is not an oxidation state: in a salt it's usually smaller, and in an alloy it also counts how the atoms share the space.", "Our own script averages the atoms' charges, and gives any maximum of the density on a bond between two like atoms of a non-metal or metalloid to those atoms.", "Electrons between the atoms, as in an electride, count as an atom's unless the density has a maximum there."], "values": {"mean_charges_e": {"Ba": 1.19, "Sr": 1.38, "Al": -0.66}, "mean_basin_volumes_Å3": {"Ba": 29.7, "Sr": 22.4, "Al": 31.8}}, "structure": {"cell": {"a": 7.83, "c": 4.994}, "sites": [["Ba", "1a", 0, 0, 0], ["Sr", "2c", "1/3", "2/3", 0], ["Al", "6k", 0.3357, 0, 0.5]], "relaxed_in": "r²SCAN", "starting_structure": "a calculated one from the Alexandria database"}, "ground_state": {"method": "r²SCAN", "program": "our DFT code", "energy_above_hull_meV_per_atom": 37, "magnetic_order": "none"}, "run_times": {"this_property": ["Our DFT code, r²SCAN single point with Bader charges (9 atoms, 490 k-points): 18 s on 4 vCPUs (AMD EPYC)."]}}